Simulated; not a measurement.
{"material": "amorphous Sn₈₀In₂₀ oxide", "nominal_atomic_percent": {"In": 6.9, "O": 65.52, "Sn": 27.59}, "how_its_cells_were_made": "The learned potential PET-MAD-S 1.6 cooled 6 melts of about 100 atoms (starting temperature 3300 to 3700 K) at 72 to 230 K/ps, with its pressure corrected to DFT's, to 45% of their starting temperature, and then to 300 K in a few ps. VASP, in r²SCAN+rVV10 without spin, then relaxed each glass's atoms and volume at 0 K. Springs kept the hot anions from pairing. So fast a quench leaves more disorder than a real glass has, and the composition may really crystallise or unmix.", "cell": "Number 6 of 6. One cell's values scatter about the glass's.", "atoms_in_the_cell": {"In": 8, "O": 68, "Sn": 28}, "structure": {"method": "A learned potential's quench, last relaxed in r²SCAN+rVV10 by our DFT code.", "cubic_cell_side_angstrom": 11.064, "positions_angstrom": {"In": [[0.43, 10.8, 8.62], [8.9, 4.66, 9.43], [1.24, 4.09, 8.83], [4.18, 10.93, 3.05], [3.09, 1.54, 7.03], [8.72, 4.38, 3.46], [9.42, 6.28, 6.16], [1.65, 5.25, 4.49]], "O": [[8.44, 2.64, 2.35], [6.85, 4.49, 10.12], [4.65, 9.2, 10.05], [1.94, 8.91, 4.61], [2.25, 5.96, 8.67], [10.7, 8.66, 10.06], [10.35, 3.64, 8.2], [4.78, 9.57, 4.58], [0.13, 6.8, 4.86], [2.13, 0.15, 3.57], [7.08, 10.58, 6.56], [10.84, 7.12, 7.44], [7.84, 7.65, 6.62], [1.24, 4.38, 6.36], [9.77, 6.38, 0.99], [1.49, 8.99, 8.09], [7.04, 10.93, 2.15], [1.81, 5.29, 0.94], [1.43, 10.5, 1.02], [2.88, 1.81, 1.64], [3.6, 10.57, 6.92], [9.07, 1.85, 6.5], [4.64, 1.4, 8.49], [5.53, 8.43, 7.52], [9.36, 10.87, 8.27], [8.61, 6.46, 4.03], [7.2, 5.47, 2.14], [4.57, 10.88, 1.0], [5.21, 5.55, 8.19], [5.95, 8.19, 1.46], [1.02, 1.56, 7.49], [3.11, 2.23, 5.03], [2.36, 3.88, 3.1], [10.72, 5.01, 2.9], [9.35, 4.23, 5.55], [10.08, 0.06, 1.88], [6.41, 10.82, 9.5], [0.85, 7.75, 2.01], [0.05, 2.23, 4.54], [10.78, 10.04, 6.28], [10.78, 1.07, 10.31], [9.58, 3.64, 0.08], [3.89, 4.96, 5.26], [11.0, 5.59, 9.92], [5.04, 3.59, 2.47], [2.33, 0.1, 9.79], [10.43, 9.13, 3.66], [7.05, 3.3, 4.49], [5.35, 1.33, 4.01], [7.58, 8.95, 4.09], [7.93, 5.15, 7.52], [5.64, 3.24, 6.59], [1.89, 3.19, 10.59], [8.68, 8.23, 1.95], [4.27, 5.68, 0.93], [4.74, 3.3, 10.87], [8.58, 0.41, 4.32], [7.89, 1.45, 0.01], [3.2, 8.91, 2.13], [0.35, 2.46, 1.64], [2.95, 6.5, 3.35], [2.33, 7.89, 10.73], [3.34, 3.61, 8.04], [8.11, 9.64, 10.85], [7.35, 2.54, 8.45], [5.67, 7.16, 4.59], [8.09, 6.84, 9.61], [2.79, 7.14, 6.2]], "Sn": [[9.11, 7.96, 10.95], [4.78, 3.3, 4.57], [0.89, 8.35, 6.23], [10.27, 7.11, 2.97], [9.02, 10.92, 6.24], [5.31, 3.28, 8.86], [1.63, 2.07, 3.42], [6.24, 9.91, 0.4], [6.76, 6.82, 8.11], [4.87, 10.35, 8.35], [8.03, 0.81, 9.28], [5.99, 4.59, 0.85], [3.23, 3.78, 1.17], [0.9, 7.35, 9.23], [2.75, 6.99, 1.43], [10.89, 2.88, 6.38], [1.49, 1.33, 0.17], [1.16, 9.61, 2.82], [3.46, 5.45, 7.16], [9.62, 1.73, 0.89], [3.71, 7.88, 4.53], [6.96, 7.34, 2.95], [6.42, 8.89, 5.7], [8.79, 10.05, 2.86], [7.65, 3.33, 6.53], [11.0, 4.77, 0.83], [7.18, 1.52, 3.36], [3.05, 9.75, 0.06]]}}, "density": {"method": "The volume that VASP's r²SCAN+rVV10 gave after the learned potential's quench.", "known_error": "It was 4% from the measured density (root mean square) in 45 oxide glasses and dense films.", "g_per_cm3": 6.53}, "thermal_conductivity": {"method": "Calculated by the harmonic theory of Allen and Feldman, in r²SCAN+rVV10 without spin, by our plane-wave PAW DFT code. That relaxed the cell's atoms again at its volume, to 0.003 eV/Å, and found its force constants by perturbation theory, at 500 eV and Γ. They were interpolated to 4×4×4 wavevectors, with the long-ranged forces of the Born charges. A mode's diffusivity sums its couplings to the others by the heat flux, and we gave that sum's delta function a Gaussian's standard deviation of 1 meV, which is four spacings of the lower half of the modes. The modes have Bose–Einstein statistics, and the structure is frozen at every temperature. Anharmonicity, the long free paths of sound waves, any electrons' heat and a film's interfaces are left out.", "known_error": "It usually reads low, and it failed its check on films. For about 55 bulk oxide glasses at room temperature, it gave a median 0.8 of the measured value, and 0.65 to 1.1 for eight in ten. About a quarter of those were measured as diffusivities, which we multiplied by our own heat capacities. For 19 oxide and nitride films the median was 0.8 too, but that range was 0.5 to 1.6, and it predicted the changes between one laboratory's films no better than assuming none. In–Zn and In–Ga–Zn oxides read 0.45 to 0.75, and no oxide of Hf or Zr could be checked. Other temperatures are nearly unchecked, and the cold values can be much lower still, as Si₃N₄'s was at 100 K.", "cautions": ["Some of these results are doubtful; see the notes after them."], "at_300_k_w_per_m_k": 0.795, "along_x_y_and_z_at_300_k_w_per_m_k": [0.778, 0.785, 0.821], "by_temperature_w_per_m_k": {"100 K": 0.437, "150 K": 0.579, "200 K": 0.678, "250 K": 0.747, "300 K": 0.795, "400 K": 0.853, "500 K": 0.885, "600 K": 0.904}, "notes_on_the_results": {"cautions": ["In this cell, some interpolated modes away from Γ are imaginary, and are left out."]}}, "dielectric_response": {"method": "Perturbation theory in r²SCAN+rVV10 by our DFT code, on a shifted 2×2×2 mesh, with the ions' part from the harmonic modes at Γ. One soft mode can dominate that part in a cell.", "known_error": "These weren't themselves checked against measurements. In 356 oxide cells both constants were a median 2% above those of a method in VASP, whose static constant erred by about 25% against measured oxides. That one was 1.6 to 1.8 times too high for five of nine films with much La or Zr, and only 0.4 to 0.6 of the four highest measured constants, those of Nb₂O₅, SrTa₂O₆, LaLuO₃ and a bismuth borate.", "electronic_dielectric_constant": 4.35, "static_dielectric_constant": 16.7, "mean_born_charges_e": {"In": 3.44, "O": -2.08, "Sn": 4.08}}, "notes_on_the_results": {"remarks": ["1 of the 6 melts showed Bragg peaks at first, and ended amorphous only when cooled again, faster."]}, "run_times": ["r²SCAN+rVV10 relaxation, perturbation theory with a field and Allen–Feldman sums in our DFT code (104 atoms): 682 s on 16 vCPUs (AMD EPYC)."]}